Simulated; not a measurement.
{"formula": "ScMgGaSn", "space_group": "Pmmm", "property": "relaxed structure and formation energy", "method": {"name": "r²SCAN", "program": "dft", "known_error": "On alloys and other crystals with few anions or none in our tests, it missed measured formation enthalpies by 0.05 eV per atom and volumes by 1.5% on average. Its competing phases and elements may have used any of our builds. Put on one zero, their energies agreed within 0.13 meV per atom in nine of ten, but about one magnetic run in fifty ended in another state."}, "notes": ["A learned potential took the relaxation's first steps, and DFT finished it. No distortion of lower symmetry was looked for, except any that an order of spins or orbitals brings, so the crystal may be unstable against one.", "The values with spin–orbit coupling rest on a further run, with no atom moved. All the others leave it out.", "The hull is built from a list of measured and predicted phases of these elements, in the same method. Most of those were relaxed by a learned potential and then loosely by DFT, which in a few left the potential's cell as it was.", "In our tests the cohesive energies of 22 transition metals missed by 0.4 eV per atom on average, and a compound carries its elements' errors in proportion.", "The states at the Fermi level are averaged over about 0.1 eV.", "Our list of phases has no other structure of this formula, so none was compared.", "r²SCAN puts grey tin, the reference for Sn, about 0.1 eV per atom too far below white tin, the metal (against the real difference in Mehl et al., arXiv:2010.07168). So a metal's formation energy can be about 0.1 eV too high for each Sn atom, as our fit to measured intermetallics also finds, with a wide scatter. That changes its energy above the hull only where elemental Sn is a competing phase."], "structure": {"cell": {"a": 4.171, "b": 4.385, "c": 4.43}, "sites": [["Sc", "1a", 0, 0, 0], ["Mg", "1g", 0, 0.5, 0.5], ["Ga", "1f", 0.5, 0.5, 0], ["Sn", "1d", 0.5, 0, 0.5]], "relaxed_in": "r²SCAN", "before_relaxation": {"source": "a calculated one from the Alexandria database", "space_group": "Pmmm", "cell": {"a": 4.21, "b": 4.417, "c": 4.432}, "sites": [["Sc", "1a", 0, 0, 0], ["Mg", "1g", 0, 0.5, 0.5], ["Ga", "1f", 0.5, 0.5, 0], ["Sn", "1d", 0.5, 0, 0.5]]}}, "values": {"formation_energy_eV_per_atom": -0.434, "energy_above_hull_meV_per_atom": 72, "cohesive_energy_eV_per_atom": 3.39, "band_gap_eV": 0.0, "states_at_fermi_level_per_eV_per_atom": 0.4, "unenhanced_sommerfeld_coefficient_mJ_per_K2_per_mol_of_atoms": 0.95, "density_g_per_cm3": 5.28, "volume_Å3_per_atom": 20.26, "magnetic_order": "none", "formation_energy_with_spin_orbit_eV_per_atom": -0.434, "band_gap_with_spin_orbit_eV": 0.0, "states_at_fermi_level_with_spin_orbit_per_eV_per_atom": 0.4, "dimensions_of_bonding": 3, "is_polar": false, "nearest_neighbours_Å": {"Mg–Sn": 3.03, "Sc–Ga": 3.03}, "neighbours": {"Sc": "4 Ga at 3.03 Å, 4 Sn at 3.04 Å and 4 Mg at 3.12 Å [cuboctahedron]", "Mg": "4 Sn at 3.03 Å, 4 Ga at 3.04 Å and 4 Sc at 3.12 Å [cuboctahedron]", "Ga": "4 Sc at 3.03 Å, 4 Mg at 3.04 Å and 4 Sn at 3.12 Å [cuboctahedron]", "Sn": "4 Mg at 3.03 Å, 4 Sc at 3.04 Å and 4 Ga at 3.12 Å [cuboctahedron]"}, "lowest_mixture_of_other_formulas": [{"formula": "ScGa2", "space_group": "Imma", "share_of_atoms": 0.375, "formation_energy_eV_per_atom": -0.624, "structure_is_from": "the Materials Project"}, {"formula": "Mg2Sn", "space_group": "Fm-3m", "share_of_atoms": 0.375, "formation_energy_eV_per_atom": -0.26, "structure_is_from": "the Materials Project"}, {"formula": "ScSn", "space_group": "I4_1/amd", "share_of_atoms": 0.25, "formation_energy_eV_per_atom": -0.695, "structure_is_by_analogy": true}], "energy_above_that_mixture_meV_per_atom": 72}, "notes_on_the_results": {"notes": ["The formation energy is relative to hcp Sc (ferromagnetic in r²SCAN, unlike the real metal; the moments lower that metal by about 40 meV per Sc atom), hcp Mg, α-Ga and grey Sn.", "No lower state came from starting with parallel or opposed spins."]}, "run_times": {"relaxation_and_ground_state": ["The learned potential PET-MAD, first guess at the structure, which DFT may not use (4 atoms): 14 s on 4 vCPUs (AMD EPYC).", "r²SCAN single point, 11 runs: from 6 s (4 atoms, 392 k-points, light settings) to 13 s (8 atoms, 196 k-points, spin-polarised, light settings) on 4 vCPUs (AMD EPYC), summing to 99 s.", "r²SCAN relaxation (4 atoms, 432 k-points, 5 steps): 13 s on 4 vCPUs (AMD EPYC).", "r²SCAN relaxation (4 atoms, 2,640 k-points, 6 steps): 19 s on 16 vCPUs (AMD EPYC).", "r²SCAN single point with band energies (4 atoms, 588 k-points, bands at 445 k-points): 12 s on 4 vCPUs (AMD EPYC).", "r²SCAN single point with density of states (4 atoms, 2,000 k-points): 19 s on 4 vCPUs (AMD EPYC).", "r²SCAN+SOC single point with density of states (4 atoms, 2,000 k-points): 17 s on 16 vCPUs (AMD EPYC).", "Together these used 20 vCPU-minutes."]}}